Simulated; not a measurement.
{"formula": "LiGaSnSe4", "space_group": "I-4", "property": "Bader charges", "method": {"name": "r²SCAN+rVV10, with Bader's analysis of the density", "program": "our DFT code", "known_error": "In our tests on over 100 crystals, our DFT code's and VASP's mean charges of an element differed by 0.01 e in the median, and by about 0.3 e at most, in perchlorates, where our DFT code's match a calculation with all the electrons."}, "notes": ["A Bader charge is not an oxidation state: in a salt it's usually smaller, and in an alloy it also counts how the atoms share the space.", "Our own script averages the atoms' charges, and gives any maximum of the density on a bond between two like atoms of a non-metal or metalloid to those atoms.", "The values leave out spin–orbit coupling.", "The remaining notes are on the crystal's structure and ground state.", "The gap in r²SCAN+rVV10 is typically 20 to 30% too narrow, by our tests.", "With spin–orbit coupling a gap in r²SCAN+rVV10 is usually too narrow, so it needn't be nearer the real one than the gap without."], "values": {"mean_charges_e": {"Li": 0.88, "Ga": 1.07, "Sn": 1.28, "Se": -0.81}, "mean_basin_volumes_Å3": {"Li": 3.8, "Ga": 14.7, "Sn": 21.2, "Se": 35.7}}, "structure": {"cell": {"a": 5.821, "c": 10.772}, "sites": [["Li", "2a", 0, 0, 0], ["Ga", "2c", 0, 0.5, 0.25], ["Sn", "2b", 0, 0, 0.5], ["Se", "8g", 0.245, 0.2547, 0.639]], "relaxed_in": "r²SCAN+rVV10", "starting_structure": "a calculated one, made by putting other elements into a structure from the Materials Project or the Crystallography Open Database and relaxing it with the learned potential PET-OMat"}, "ground_state": {"method": "r²SCAN+rVV10", "program": "our DFT code", "energy_above_hull_meV_per_atom": 25, "magnetic_order": "none"}, "run_times": {"this_property": ["Our DFT code, r²SCAN+rVV10 single point with Bader charges (7 atoms, 200 k-points): 46 s on 4 vCPUs (Intel Xeon)."]}}